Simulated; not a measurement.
{"formula": "Pu2Rh3Ga", "space_group": "R-3m", "property": "Bader charges", "method": {"name": "r²SCAN, with Bader's analysis of the density", "program": "our DFT code", "known_error": "In our tests on over 100 crystals, our DFT code's and VASP's mean charges of an element differed by 0.01 e in the median, and by about 0.3 e at most, in perchlorates, where our DFT code's match a calculation with all the electrons."}, "notes": ["A Bader charge is not an oxidation state: in a salt it's usually smaller, and in an alloy it also counts how the atoms share the space.", "Our own script averages the atoms' charges, and gives any maximum of the density on a bond between two like atoms of a non-metal or metalloid to those atoms.", "Electrons between the atoms, as in an electride, count as an atom's unless the density has a maximum there.", "The values leave out spin–orbit coupling.", "The remaining notes are on the crystal's structure and ground state.", "A partly filled 5f shell has several states in r²SCAN, and a calculation can end in one that is up to 0.1 eV per atom above the lowest, with another gap and another ranking of the magnetic orders. In our tests, r²SCAN's volumes for metals with moments on plutonium ran from 6% too small to 10% too large.", "The ground state's moments on plutonium are the spins alone, without the orbital moments that spin–orbit coupling brings. The real moments on plutonium, and their order, may be quite different, and in many such metals they vanish.", "DFT can miss strong correlation in the 5f bands of plutonium, so the real states at the Fermi level may be quite different.", "r²SCAN can give a metal moments that are too large, or that the real one lacks, and can choose the wrong order."], "caution": "The crystal's structure or ground state is in some doubt; see the notes after the results.", "values": {"mean_charges_e": {"Pu": 1.17, "Rh": -0.85, "Ga": 0.2}, "mean_basin_volumes_Å3": {"Pu": 19.4, "Rh": 18.3, "Ga": 13.3}}, "structure": {"cell": {"a": 5.61, "c": 11.771}, "sites": [["Pu", "6c", 0, 0, 0.3729], ["Rh", "9d", 0.5, 0, 0.5], ["Ga", "3a", 0, 0, 0]], "relaxed_in": "r²SCAN", "starting_structure": "a calculated one from the Alexandria database"}, "ground_state": {"method": "r²SCAN", "program": "our DFT code", "energy_above_hull_meV_per_atom": 0, "magnetic_order": "ferromagnetic", "kind_of_order_is_decided_in_this_method": false}, "notes_on_the_results": {"notes": ["The remaining notes are on the crystal's structure and ground state.", "A distortion to a lower symmetry strains the crystal by up to 0.3% and shifts atoms by up to 0.02 Å, which is averaged out in the structure that is given.", "Spin–orbit coupling takes the ground state's density of states at the Fermi level from 0.75 to 1.20 per eV per atom. So large a change may come from a sharp peak, and is then unreliable."]}, "run_times": {"this_property": ["Our DFT code, r²SCAN single point with Bader charges (24 atoms, 432 k-points, spin-polarised): 33 min on 16 vCPUs (Intel Xeon)."]}}